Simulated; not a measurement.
{"reaction": "Co(CO)2(NO)(NCMe) → Co(CO)2(NO) + MeCN", "what": "Loss of NCMe from (acetonitrile)dicarbonyl(nitrosyl)cobalt as a neutral molecule, in the gas", "ligands": {"CO": "carbonyl", "NO": "nitrosyl", "NCMe": "acetonitrile"}, "about": "Each species is calculated as one uncharged molecule in vacuum, in its lowest form found, whatever its form in a real solid, liquid or vapour. Molecules are chosen to fill series, and some have never been made.", "series": ["Loss of L from Co(CO)2(NO)L as a neutral molecule, in the gas"], "method": {"program": "The DFT code, in Gaussian basis sets, with all electrons and scalar relativity (X2C).", "structures": "Shapes, conformers and spins were searched with the learned potential OrbMol-v2. The lowest few of each spin were then relaxed in PBE0-D3(BJ), which also gave the harmonic vibrations. That used x2c-TZVPPall on C and H, and the energies' basis on other atoms.", "energies": "Single points on those structures, each with a search for lower electronic states, in x2c-TZVPPall (quadruple zeta from K on) with added diffuse functions, and with no counterpoise correction. Open shells are unrestricted, and so is a singlet where that lowers it. Each species has the spin that is lowest in ωB97M-V, which is the main method. ωB97M(2) is a double hybrid. Its second-order term can fail badly for a partly filled d shell, above all in the first row.", "thermal_terms": "An ideal gas at 1 bar, of rigid rotors with PBE0-D3(BJ)'s unscaled harmonic vibrations. The entropy of modes under about 100 cm⁻¹ is damped by Grimme's formula. Only one conformer counts, so entropies and free energies of floppy molecules are rough. All the methods share these terms, and the spin–orbit shift.", "charges_and_bond_orders": "Intrinsic charges and spin populations come from the DFT code's own form of intrinsic atomic orbitals, and bond orders are Wiberg–Mayer indices in similar orbitals.", "spin_orbit_coupling": "Only degenerate radicals' first-order lowering is counted, from their PBE0 orbitals, or for a free atom from the DFT code's built-in PBE atom."}, "check_against_measurements": "On 25 measured binding enthalpies of neutral ligands (mostly CO on transition metals, and amines and ethers on group 13), ωB97M-V is off by a mean of 13 kJ/mol (12%), and misses the marks that were set beforehand. Its changes between like molecules are 52% off, and 23 of the 27 clear ones have the right sign. The other methods' mean errors are PBE0-D3(BJ) 14% (a miss), r²SCAN-D4 17% (a miss), ωB97M(2) 27% (a miss), CCSD(T) 9.9% on 18. CCSD(T)'s leaves out 2 cases with a free Cu atom or opposed spins, withheld by a rule made after this check showed that such values can be far off.", "check_of_the_search": "Of 139 random reactions that were searched again, with 2.5 times the effort and other random starts, 0 of 263 species and 2 of 32 saddles came out over 4 kJ/mol lower. The largest fall in a barrier was 41 kJ/mol (13%). The reaction enthalpies moved by a mean of 0.1 kJ/mol (0.04%). That leaves out 1 whose repeat hadn't ended.", "doubts": ["Some of these results are doubtful; see the notes after them."], "products_less_reactants": {"enthalpy_at_298_K_kJ_per_mol": {"ωB97M-V": 82.9, "PBE0-D3(BJ)": 93.8, "r²SCAN-D4": 117.0, "ωB97M(2)": 138.3}, "agreement": "The 4 values agree on its sign. They span 55 kJ/mol, or 67% of ωB97M-V's.", "no_value": {"CCSD(T)": "A species has opposed spins, which this run wasn't set up to hold."}, "its_parts_kJ_per_mol": {"ωB97M-V electronic energy": 89.1, "spin–orbit shift": 0.0, "PBE0-D3(BJ) zero-point energy": -5.5, "heating to 298 K": -0.7}, "PBE0-D3(BJ)_entropy_at_298_K_J_per_mol_K": 146, "ωB97M-V_Gibbs_energy_at_1_bar_kJ_per_mol": {"298 K": 39, "500 K": 7, "700 K": -24}, "D3(BJ)_dispersion's_part_of_PBE0's_value_kJ_per_mol": 8.3}, "the_broken_bond_in_PBE0-D3(BJ)": {"ligand": "NCMe", "distances_Å": {"Co–N": 1.956}, "bond_order": 0.28, "relaxed_force_constant_N_per_m": 117, "ligand's_intrinsic_charge_e": 0.05, "ligand's_Bader_charge_e": 0.01, "electronic_energy_to_part_the_unrelaxed_fragments_kJ_per_mol": 109, "their_relaxation_afterwards_kJ_per_mol": {"the rest": -9, "the ligand": 0}}, "ceilings_on_the_rate": {"method": "A rough ceiling, as no path was searched: the equilibrium constant, times the rate at which the two products would rejoin if every collision of hard spheres 5 Å across did so, and at most kT/h. A barrier to rejoining, a change of spin or the need to line up makes the real rate lower, perhaps by powers of ten. It's the forward rate alone, in the high-pressure limit, so a small molecule at a reactor's pressure can be far slower, and a surface far faster. The rates aren't checked against measurements, and an error of 10 kJ/mol changes one 8-fold at 300 °C. The methods share their entropies, whose error can be tenfold too, and isn't in the spread.", "200 °C": {"log10_of_the_rate_per_s": {"ωB97M-V": 8.5, "PBE0-D3(BJ)": 7.4, "r²SCAN-D4": 4.8, "ωB97M(2)": 2.4}, "spread_across_methods_in_powers_of_ten": 6.1, "in_ωB97M-V": {"set_by": "the products' parting", "ΔH_kJ_per_mol": 81, "log10_of_the_prefactor_of_exp(−ΔH/RT)_per_s": 17.4}}, "300 °C": {"log10_of_the_rate_per_s": {"ωB97M-V": 10.2, "PBE0-D3(BJ)": 9.2, "r²SCAN-D4": 7.1, "ωB97M(2)": 5.1}, "spread_across_methods_in_powers_of_ten": 5.0, "in_ωB97M-V": {"set_by": "the products' parting", "ΔH_kJ_per_mol": 79, "log10_of_the_prefactor_of_exp(−ΔH/RT)_per_s": 17.4}}, "400 °C": {"log10_of_the_rate_per_s": {"ωB97M-V": 11.3, "PBE0-D3(BJ)": 10.5, "r²SCAN-D4": 8.7, "ωB97M(2)": 7.0}, "spread_across_methods_in_powers_of_ten": 4.3, "in_ωB97M-V": {"set_by": "the products' parting", "ΔH_kJ_per_mol": 77, "log10_of_the_prefactor_of_exp(−ΔH/RT)_per_s": 17.3}}}, "species": [{"species": "Co(CO)2(NO)(NCMe)", "name": "(acetonitrile)dicarbonyl(nitrosyl)cobalt", "formula": "C4H3CoN2O3", "spin": "singlet", "⟨S²⟩_in_ωB97M-V": 0.918, "starts_relaxed": {"by the learned potential": 32, "by DFT, until clearly higher": 2}, "in_PBE0-D3(BJ)": {"bonds_to_the_centre": [{"ligand": "CO", "count": 2, "distances_Å": {"Co–C": 1.802}, "bond_order": 0.73, "relaxed_force_constant_N_per_m": 228, "ligand's_intrinsic_charge_e": -0.21}, {"ligand": "NO", "count": 1, "distances_Å": {"Co–N": 1.682}, "bond_order": 0.93, "relaxed_force_constant_N_per_m": 296, "ligand's_intrinsic_charge_e": -0.38}, {"ligand": "NCMe", "count": 1, "distances_Å": {"Co–N": 1.956}, "bond_order": 0.28, "relaxed_force_constant_N_per_m": 117, "ligand's_intrinsic_charge_e": 0.05}], "angles_degrees": {"C–Co–C": [102], "C–Co–N": [102, 117], "N–Co–N": [114]}, "centre's_charge_e": {"intrinsic": 0.75, "Bader": 0.81}, "centre's_intrinsic_spin_population": 1.24, "dipole_moment_D": 7.27, "highest_filled_level_eV": -5.78, "orbital_gap_eV": 4.69, "zero_point_energy_kJ_per_mol": 185.8, "entropy_at_298_K_J_per_mol_K": 466, "strongest_harmonic_infrared_bands_[cm⁻¹,km/mol]": [[401, 38], [470, 41], [1864, 1109], [2097, 1144], [2145, 613]], "atoms_Å": "Co 0.000 0.000 0.000; C -0.415 -1.105 -1.362; O -0.615 -1.769 -2.265; C -0.716 1.558 -0.556; O -1.101 2.551 -0.956; N 1.605 0.032 0.500; O 2.742 0.089 0.750; C -2.793 -1.317 3.332; C -1.942 -0.895 2.244; N -1.265 -0.560 1.382; H -3.174 -2.321 3.141; H -3.635 -0.632 3.435; H -2.227 -1.324 4.264"}}, {"species": "Co(CO)2(NO)", "name": "dicarbonyl(nitrosyl)cobalt", "formula": "C2CoNO3", "spin": "singlet", "⟨S²⟩_in_ωB97M-V": 1.048, "starts_relaxed": {"by the learned potential": 16, "by DFT, until clearly higher": 6}, "in_PBE0-D3(BJ)": {"bonds_to_the_centre": [{"ligand": "CO", "count": 2, "distances_Å": {"Co–C": 1.808}, "bond_order": 0.74, "relaxed_force_constant_N_per_m": 226, "ligand's_intrinsic_charge_e": -0.16}, {"ligand": "NO", "count": 1, "distances_Å": {"Co–N": 1.682}, "bond_order": 0.94, "relaxed_force_constant_N_per_m": 304, "ligand's_intrinsic_charge_e": -0.35}], "angles_degrees": {"C–Co–C": [108], "C–Co–N": [121]}, "centre's_charge_e": {"intrinsic": 0.67, "Bader": 0.75}, "centre's_intrinsic_spin_population": 1.34, "dipole_moment_D": 1.57, "highest_filled_level_eV": -6.55, "orbital_gap_eV": 3.68, "zero_point_energy_kJ_per_mol": 61.1, "entropy_at_298_K_J_per_mol_K": 370, "strongest_harmonic_infrared_bands_[cm⁻¹,km/mol]": [[396, 42], [469, 74], [1877, 1024], [2114, 1407], [2177, 461]], "atoms_Å": "Co 0.000 0.000 0.000; C -0.309 1.130 -1.377; O -0.464 1.918 -2.178; C 1.664 -0.680 -0.195; O 2.744 -1.023 -0.256; N -0.623 0.320 1.529; O -0.992 0.613 2.592"}}, {"species": "MeCN", "name": "acetonitrile", "formula": "C2H3N", "smiles": "CC#N", "spin": "singlet"}], "notes_on_the_results": {"doubts": ["In ωB97M-V, Co(CO)2(NO)(NCMe) is a mixture of spins (⟨S²⟩ is 0.92, against 0.00 for a pure singlet), and its energy isn't corrected for that.", "The DFT code warned of Co(CO)2(NO)(NCMe) in r²SCAN-D4 (changed spin), so that method's value is less sure.", "In ωB97M-V, Co(CO)2(NO) is a mixture of spins (⟨S²⟩ is 1.05, against 0.00 for a pure singlet), and its energy isn't corrected for that.", "The DFT code warned of Co(CO)2(NO) in r²SCAN-D4 (changed spin), so that method's value is less sure."]}, "run_times": ["search over shapes, conformers and spins, with the learned potential OrbMol-v2, 3 runs (6 to 13 atoms): 12 to 93 s each on 4 vCPUs (AMD EPYC).", "PBE0-D3(BJ) relaxations and vibrations, in the DFT code (13 atoms): 964 s on 8 vCPUs (AMD EPYC).", "single points in four functionals, with PBE0's charges and bond orders, in the DFT code (13 atoms): 377 s on 8 vCPUs (AMD EPYC).", "PBE0-D3(BJ) relaxations and vibrations, in the DFT code, 2 runs (6 to 7 atoms): 22 to 2,019 s each on 4 vCPUs (AMD EPYC).", "single points in four functionals, with PBE0's charges and bond orders, in the DFT code, 2 runs (6 to 7 atoms): 14 to 264 s each on 4 vCPUs (AMD EPYC).", "CCSD(T) in a triple-zeta basis, and MP2 in a quadruple-zeta one, in the DFT code, 2 runs (13 atoms): 1,091 to 1,183 s each on 16 vCPUs (AMD EPYC, Intel Xeon).", "CCSD(T) in a triple-zeta basis, and MP2 in a quadruple-zeta one, in the DFT code, 2 runs (7 atoms): 243 to 324 s each on 8 vCPUs (AMD EPYC).", "CCSD(T) in a triple-zeta basis, and MP2 in a quadruple-zeta one, in the DFT code (6 atoms): 6 s on 4 vCPUs (AMD EPYC).", "PBE0-D3(BJ) single points of the two unrelaxed fragments, in the DFT code (7 atoms): 59 s on 4 vCPUs (AMD EPYC)."]}